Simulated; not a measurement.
{"formula": "BiInTe2", "space_group": "R3m", "property": "point defect", "of": {"defect": "Mn on Bi's site"}, "method": {"name": "r²SCAN+rVV10 supercell at one k-point, searched from several starting structures in PBEsol, corrected for its size, and set against HSE06's band edges", "program": "VASP 6.6.1, with our DFT code for the band edges and the permittivity, and pydefect 0.10.1 for the correction", "known_error": "Twenty-nine levels of Ti to Cu, nearly all in tetrahedral semiconductors, were 0.2 eV from measured ones on average, but both in gaps of over 3.5 eV were 0.8 too high; formation energies were 0.5 eV off for Schottky and Frenkel pairs, nearly all in halides, and a like calculation of neutral oxygen vacancies was 0.8 eV off; those tests had no host whose gap r²SCAN closes."}, "notes": ["Where Mn has a partly filled d or f shell, its levels are less sure, since r²SCAN misplaces such a shell.", "Only the nearest neighbours are listed, so longer bonds may be left out."], "caution": "Some of these results are doubtful; see the notes after them.", "values": {"host_band_gap_eV": 0.15, "stable_charges": [0, -1], "further_charges_may_be_stable": true, "transition_levels": [{"charges": "0/-1", "above_valence_band_eV": null, "below_conduction_band_eV": null}], "formation_energy_with_fermi_level_at_valence_band_top_eV": {"0": null, "-1": -0.03}, "formation_energy_with_fermi_level_in_mid_gap_eV": -0.11, "growth_for_these_energies": {"favours_the_defect": "most", "chemical_potentials_from_elements_at_0_K_eV": {"Mn": -0.71, "Bi": -0.04}, "in_equilibrium_with": ["the phases into which the crystal would decompose, in its place", "solid Bi₂Te₃ from the Materials Project", "solid InTe (structure by analogy)", "solid BiInTe from OQMD", "solid MnTe from our own calculations"]}, "unpaired_electrons": {"-1": 5}}, "structure": {"cell": {"a": 4.412, "c": 24.324}, "sites": [["Bi", "3a", 0, 0, 0], ["In", "3a", 0, 0, 0.1724], ["Te", "3a", 0, 0, 0.4075], ["Te", "3a", 0, 0, 0.5879]], "relaxed_in": "r²SCAN+rVV10", "starting_structure": "a calculated one from the Alexandria database"}, "ground_state": {"method": "r²SCAN+rVV10", "program": "our DFT code", "energy_above_hull_meV_per_atom": 90, "magnetic_order": "none"}, "notes_on_the_results": {"notes": ["The perfect crystal gains by a distortion that a defect or a carrier set off in another calculation, so it is probably unstable at 0 K, and these numbers are for the undistorted form.", "Charges from +4 to −2 were calculated, in a supercell of 48 atoms whose images lie 12.3 Å apart. There, at one mean-value k-point, away from Γ, VASP relaxed 41 defect structures with PBEsol, and then, with r²SCAN+rVV10, the best at each charge that the defect held. A relaxation stops, often at its first step in the second functional, once it is predicted to gain under 4 meV more in the first or 8 meV in the second, and that gain is counted. One that runs out of steps may have up to 50 meV left. The size correction (after Kumagai and Oba) uses a static permittivity of 74 to 154 by axis, from our DFT code's perturbation theory with r²SCAN. That functional gives this crystal next to no gap, so the permittivity is a rough one, from a coarse k-mesh that avoids the points of high symmetry.", "Aligned by the mean electrostatic potential, HSE06's valence-band top lies 0.08 eV below r²SCAN+rVV10's, and its conduction-band bottom 0.10 eV above r²SCAN+rVV10's, whose bands overlap by 0.03 eV with the supercell's settings. Since its bands meet or nearly do, r²SCAN+rVV10's edges needn't be the same states as HSE06's, so whatever rests on them is rough. Spin–orbit coupling is left out, and may narrow that gap by up to about 1 eV. Unless it is said below, a deep level stays put while those edges move, so its depth changes by that edge's shift.", "The level (0/−1) isn't given: a further hole may well be held like the one before it, but this method can't show how deeply. It isn't known whether the defect can turn positive.", "At a charge of −1, with five unpaired electrons and 96% of the atoms' spin on one Mn, it has 6 Te at 2.93 to 3.01 Å, where Bi had 6 Te at 3.12 to 3.19 Å.", "These energies put the crystal 90 meV per atom above its competing phases of other formulas, so it is taken as level with them, which narrows the chemical potentials' range or fixes them.", "These further numbers aren't settled. A state at a charge of 0 isn't counted, since some of the charge is in a band. If it is counted, then by r²SCAN+rVV10's own states, at +4, +3, +2, +1, 0, −1 and −2, (0/−1) lies 0.30 eV inside the valence band. A carrier in a wide orbital is counted from its band edge there, and moves with it from r²SCAN to HSE06. The energy of so spread a hole depends on the cell. At its one k-point, the perfect crystal's highest filled level lies 0.43 eV below the valence-band top.", "These numbers aren't settled, and are only for information. With the Fermi level at the valence-band top, the formation energy came out at −0.04 eV or less at a charge of 0. A bound isn't a run's energy, but that of the next charge with a weakly bound carrier added.", "With the Fermi level at the valence-band top, the formation energy is 4.46 eV at a charge of +4, 3.28 eV at +2 and 2.92 eV at −2. By these runs those charges are never stable, and in a larger cell the defect may not keep them.", "Elemental Mn is taken as antiferromagnetic, body-centred cubic δ-Mn. That came out below α-Mn, the real form at room temperature, in the collinear magnetic orders that we calculated. No growth is in equilibrium with so unstable a crystal. Its own atoms' chemical potentials are on average 0.09 eV higher than those that are used, and one element's may be many times that, which would shift the formation energies, but not the levels. When neutral it costs about nothing, so it mixes freely with the host.", "The remaining notes are on the crystal's structure and ground state.", "Another structure of this formula, one built by analogy with a form of TlBiTe₂, in space group R-3m, lies 45 meV per atom below the crystal.", "The ground state's bands, in r²SCAN+rVV10, touch or overlap only slightly, and that functional can close a real gap."]}, "run_times": {"this_property": ["Our DFT code, r²SCAN single point, 2 runs (4 atoms): 5 s (75 k-points) and 28 s (1,728 k-points) on 4 vCPUs (AMD EPYC).", "Our DFT code, r²SCAN single point with band energies, 3 runs (4 atoms): from 10 s (392 k-points, bands at 11 k-points) to 20 s (392 k-points, bands at 181 k-points) on 4 vCPUs, summing to 42 s.", "Our DFT code, r²SCAN single point with band energies (4 atoms, 392 k-points, bands at 612 k-points): 17 s on 16 vCPUs (AMD EPYC).", "Our DFT code, HSE06 single point with band energies, 3 runs (4 atoms, 108 k-points): from 23 s (bands at 3 k-points) to 55 s (bands at 6 k-points) on 16 vCPUs (Intel Xeon), summing to 1.9 min.", "Our DFT code, r²SCAN DFPT permittivity and Born charges with their ground state (4 atoms, 64 k-points): 2.5 min on 4 vCPUs (Intel Xeon).", "Our DFT code, r²SCAN DFPT Γ-point phonons with their ground state (4 atoms, 64 k-points): 5.5 min on 4 vCPUs (Intel Xeon).", "pydefect, finite-size charge corrections, 44 runs: 2 to 3 s each on 4 vCPUs, summing to 97 s.", "Its runs, timed or not, include those on the perfect crystal, and any on an element, but not those behind its hull of competing phases."]}}